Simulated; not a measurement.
{"formula": "EuBrF", "space_group": "P4/nmm", "property": "orbital make-up of the electronic states", "method": {"name": "r²SCAN, with Löwdin's projections of the states", "program": "our DFT code", "known_error": "In our tests on 61 crystals, our DFT code and VASP agreed within 0.05 eV on a centre and 1 point on a share nine times in ten, but another choice of orbitals often changes a share by 10 to 60% of itself, and typically moves a centre by 0.1 eV, or by 0.3 for an early metal's d and 0.7 for a metal's p."}, "notes": ["Our DFT code projects the states on free atoms' orbitals, made orthogonal by Löwdin's method, and our own script averages over energy, so counts and shares are approximate.", "A shell's centre is the mean energy of the middle 80% of its filled states, over all its element's atoms, and its marks are the means around their 10% and 90% points. Its count includes its share of the bonds, so a formally empty shell has one too.", "What a shell has below the lowest energy that is counted, as in the 2s bands of N, O and F, is left out, so its count can be short.", "Energies are from the valence-band top, and states are counted down to −12 eV. A shell may have gaps between its marks, so its centre is a mean and needn't be a level. Weight in a distant band can pull a mark far out, and the centre too.", "The shares of the highest filled and the lowest empty state are means over any states that are degenerate with them. Those within 0.3 eV can differ, since a flatter band nearby can outweigh that state.", "The rest of the states lies in shells that aren't named, such as most elements' outer s, or in no orbital, as between the atoms. Most metals' empty p shells aren't projected on, so their neighbours' counts and shares take in part of that weight.", "The d shell of Eu is wide enough to take in part of the neighbours' states, so its weight in the filled states can be too high.", "These states are calculated without spin–orbit coupling, which would split Br 4p and Eu 4f.", "The remaining notes are on the crystal's structure and ground state.", "r²SCAN can make the volume of a compound of divalent Eu 5% too small.", "r²SCAN puts europium's filled 4f states too high, so the real gap may be much wider than r²SCAN's.", "r²SCAN can choose the wrong magnetic order, or give one to a crystal that really has none."], "caution": "The crystal's structure or ground state is in some doubt; see the notes after the results.", "structure": {"origin_choice": 2, "cell": {"a": 4.186, "c": 7.367}, "sites": [["Eu", "2c", 0.25, 0.25, 0.189], ["Br", "2c", 0.25, 0.25, 0.649], ["F", "2a", 0.75, 0.25, 0]], "relaxed_in": "r²SCAN", "starting_structure": "a calculated one from the Alexandria database"}, "values": {"filled_shells": {"Eu 5d": {"electrons_per_atom": 0.8, "centre_eV": -6.35, "lower_mark_eV": -7.9, "upper_mark_eV": -4.0}, "Eu 4f": {"electrons_per_atom": 7.0, "centre_eV": -0.09, "lower_mark_eV": -0.2, "upper_mark_eV": 0.0}, "Br 4p": {"electrons_per_atom": 5.3, "centre_eV": -5.05, "lower_mark_eV": -6.1, "upper_mark_eV": -4.3}, "F 2p": {"electrons_per_atom": 5.5, "centre_eV": -7.43, "lower_mark_eV": -7.9, "upper_mark_eV": -6.6}}, "shares_within_0.3_eV_of_the_valence_band_top_percent": {"Eu 4f": 99}, "shares_within_0.3_eV_of_the_conduction_band_bottom_percent": {"Eu 5d": 76, "Eu 4f": 8, "Br 4p": 1, "the rest": 15}, "shares_of_the_highest_filled_state_percent": {"Eu 4f": 99, "F 2p": 1}, "shares_of_the_lowest_empty_state_percent": {"Eu 5d": 73, "Eu 4f": 11, "the rest": 16}, "other_spins_edge_below_the_valence_band_top_eV": 4.12, "other_spins_edge_above_the_conduction_band_bottom_eV": 0.34, "top_and_bottom_have_opposite_spins": false}, "ground_state": {"method": "r²SCAN", "program": "our DFT code", "energy_above_hull_meV_per_atom": 0, "magnetic_order": "ferromagnetic", "kind_of_order_is_decided_in_this_method": false}, "notes_on_the_results": {"notes": ["The remaining notes are on the crystal's structure and ground state.", "The magnetic order is undecided, since the lowest states are too close to rank with confidence.", "The gap depends on the order: in r²SCAN and on the same k-points, another state, with opposed spins and no net moment, has a gap that is 0.15 eV wider."]}, "run_times": {"this_property": ["Our DFT code, r²SCAN single point with density of states (6 atoms, 144 k-points, 1,352-point k-mesh for the density of states, spin-polarised): 15 s on 16 vCPUs (Intel Xeon)."]}}